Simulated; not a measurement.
{"formula": "CsKUF6", "space_group": "P312", "property": "magnetic ordering temperature, exchange couplings and magnons", "method": {"name": "r²SCAN+U (U = 1 eV on uranium) fit to collinear orders' energies, with a classical Monte Carlo", "program": "The DFT code and UppASD 6.0.2", "known_error": "Our tests had too few crystals with such spins to give its error."}, "notes": ["These values belong to the calculated collinear order, which may well not be the real one, and another order would have others.", "The couplings are from the energies of collinear orders, with the relaxed crystal held. 14 runs were made, in cells of up to 36 atoms. The k-meshes have 12 to 32 points.", "The remaining notes are on the crystal's structure and ground state.", "The ground state's moments on uranium are the spins alone, without the orbital moments that spin–orbit coupling brings. The real moments on uranium, and their order, may be quite different, or they may vanish.", "In our tests on UO₂, CeO₂ and CeF₃, the gap in r²SCAN+U was about 1 to 3 eV too narrow (against the measured gaps in Chen and Kaltsoyannis, J. Phys. Chem. C 126, 11426, 2022; Lukens et al., Chemical Science, 2023; and Itoh et al., Journal of Luminescence, 2009).", "With spin–orbit coupling a gap in r²SCAN+U is usually too narrow, so it needn't be nearer the real one than the gap without.", "r²SCAN+U can choose the wrong magnetic order, or give one to a crystal that really has none."], "caution": "Some of these results are doubtful; see the notes after them.", "structure": {"cell": {"a": 6.638, "c": 5.872}, "sites": [["Cs", "1a", 0, 0, 0], ["K", "1d", "1/3", "2/3", 0.5], ["U", "1f", "2/3", "1/3", 0.5], ["F", "6l", 0.4007, 0.0511, 0.7067]], "relaxed_in": "r²SCAN+U (U = 1 eV on uranium)", "starting_structure": "a calculated one from the Alexandria database"}, "values": {"curie_temperature_K": null}, "ground_state": {"method": "r²SCAN+U", "program": "dft", "energy_above_hull_meV_per_atom": 91, "magnetic_order": "ferromagnetic", "kind_of_order_is_decided_in_this_method": false}, "notes_on_the_results": {"notes": ["Because of the f moments of U, none of the figures below is given as a value.", "They are fitted to E = −Σ J e·e over pairs of unit vectors, so a positive J favours parallel spins. There are 4 couplings, out to 8.9 Å, which take in those of longer bonds. The fit misses the energies by 0.00 meV per spin, where those energies span 0.01 meV per spin. The spins are U 2.0 μB, by the orders' net moments. Spin–orbit coupling is left out, and the functional describes the f moments of U badly, so what follows may be far from the truth.", "No coupling reaches 0.01 meV, so its spins are as good as free, and there are no values.", "The remaining notes are on the crystal's structure and ground state.", "The magnetic order is undecided, since the lowest states are too close to rank with confidence."]}, "run_times": {"this_property": ["r²SCAN+U single point, 6 runs (18 atoms, spin-polarised): from 45 s (32 k-points) to 91 s (24 k-points) on 4 vCPUs (Intel Xeon), summing to 6.8 min.", "r²SCAN+U single point, 8 runs (36 atoms, 12 k-points, spin-polarised): 35 to 87 s each on 16 vCPUs (Intel Xeon), summing to 7.8 min.", "Together these used 2.5 vCPU-hours."]}}